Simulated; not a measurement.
{"material": "amorphous Ni₅₀B₃₈Ta₁₂", "nominal_atomic_percent": {"B": 38.0, "Ni": 50.0, "Ta": 12.0}, "how_its_cells_were_made": "The learned potential PET-MAD-S 1.6 cooled 6 melts of about 100 atoms (starting temperature 3200 to 3900 K) at 89 to 110 K/ps, with its pressure corrected to DFT's, to 45% of their starting temperature, and then to 300 K in a few ps. VASP, in r²SCAN at one k-point, without spin, then relaxed each glass's atoms and volume at 0 K. So fast a quench leaves more disorder than a real glass has, and the composition may really crystallise or unmix.", "cell": "Number 2 of 6. One cell's values scatter about the glass's.", "atoms_in_the_cell": {"B": 38, "Ni": 50, "Ta": 12}, "structure": {"method": "A learned potential's quench, relaxed in r²SCAN by VASP.", "cubic_cell_side_angstrom": 9.889, "positions_angstrom": {"B": [[8.78, 5.38, 6.87], [1.01, 6.96, 9.7], [7.23, 1.96, 0.69], [3.53, 3.35, 2.54], [0.81, 8.08, 4.96], [9.4, 9.74, 9.22], [0.51, 8.36, 8.68], [3.44, 8.67, 2.1], [5.28, 8.76, 1.93], [6.3, 4.97, 1.58], [0.36, 3.42, 5.42], [5.53, 2.23, 7.83], [9.81, 1.47, 2.78], [7.33, 6.75, 3.78], [2.76, 0.99, 5.85], [8.42, 0.71, 3.73], [0.19, 1.83, 6.28], [7.26, 7.2, 8.83], [8.12, 7.39, 2.13], [9.64, 6.84, 5.9], [5.72, 7.46, 4.22], [9.81, 7.95, 2.13], [2.21, 3.25, 3.76], [9.47, 4.24, 1.47], [3.52, 7.43, 7.39], [2.8, 6.01, 6.65], [4.4, 3.52, 7.3], [3.69, 5.39, 9.75], [5.57, 0.04, 7.56], [1.45, 4.55, 4.59], [7.9, 0.84, 9.32], [7.24, 3.65, 4.01], [1.58, 2.85, 8.71], [3.14, 0.25, 9.35], [2.56, 0.05, 3.03], [4.06, 7.01, 9.08], [1.94, 5.52, 0.06], [2.11, 1.59, 0.05]], "Ni": [[3.59, 2.01, 8.57], [0.41, 6.03, 1.64], [6.9, 1.24, 6.72], [5.83, 0.89, 9.38], [0.92, 5.13, 6.52], [6.15, 6.9, 2.22], [0.26, 9.48, 3.54], [2.62, 3.64, 0.58], [7.41, 2.69, 8.63], [6.73, 8.44, 0.53], [7.38, 5.23, 8.33], [2.44, 9.2, 4.93], [9.04, 7.71, 0.21], [1.77, 1.98, 2.2], [3.69, 9.47, 7.11], [9.23, 7.17, 3.93], [1.14, 1.59, 4.58], [5.6, 3.14, 2.46], [7.22, 8.84, 3.67], [7.52, 9.11, 8.12], [1.77, 7.79, 2.96], [5.47, 7.91, 7.95], [2.67, 4.44, 8.19], [5.9, 9.13, 5.77], [8.57, 2.29, 4.99], [1.42, 7.73, 6.83], [8.97, 1.1, 7.67], [2.93, 6.94, 0.96], [6.27, 0.68, 2.02], [8.7, 4.87, 4.95], [4.62, 9.35, 3.68], [5.72, 6.23, 9.8], [4.41, 8.8, 0.17], [4.37, 5.06, 1.77], [3.54, 1.74, 3.99], [8.05, 5.19, 2.62], [4.52, 1.77, 6.19], [4.69, 5.56, 7.6], [9.08, 3.44, 7.1], [8.02, 2.46, 2.52], [4.36, 7.11, 5.64], [7.7, 4.02, 0.6], [9.07, 7.07, 7.84], [2.02, 2.72, 6.59], [2.48, 8.22, 8.85], [2.01, 6.42, 4.84], [0.19, 3.58, 3.22], [2.24, 5.06, 2.79], [3.98, 6.93, 3.29], [5.94, 5.2, 4.06]], "Ta": [[6.19, 1.48, 4.34], [1.39, 9.42, 0.93], [3.99, 1.19, 1.43], [1.41, 0.49, 7.87], [5.29, 3.7, 9.58], [8.81, 9.35, 5.77], [6.54, 3.81, 6.31], [9.74, 2.16, 0.29], [3.79, 4.4, 5.14], [9.88, 4.82, 9.13], [7.11, 6.88, 6.08], [8.52, 9.82, 1.54]]}}, "density": {"method": "The volume that VASP's r²SCAN gave after the learned potential's quench.", "known_error": "Against 31 measured amorphous metals it was 3% high on average, and its root-mean-square error in a change was 9%.", "g_per_cm3": 9.47}, "resistivity": {"method": "Calculated by the Kubo–Greenwood formula, in r²SCAN without spin, by our plane-wave PAW DFT code, at 500 eV on a shifted 3×3×3 mesh. The formula's delta function is broadened to a half-width of 0.1 eV at 1/e of its height. The conductivity is averaged over the axes. The structure is VASP's relaxed one, with no thermal motion, so the temperature enters only by the Fermi function. Spin–orbit coupling, localisation beyond the cell, and a real sample's impurities, voids and surfaces are left out.", "known_error": "It narrowly missed our bar on 93 measured amorphous metals with under 40% of Mn, Fe and Co. It was about 10% low on average, and the root-mean-square error of the logarithm was 26% (32% among films), against 53% for one constant. By a split made afterwards, the 71 that are based on transition metals give 21% against 28%, with 83% of clearly different pairs in the right order, where our bar is 85%. All ten that measure over 300 µΩ cm came out at 0.4 to 0.7 of that. Only one of the 93 held nitrogen, and none was a boride or phosphide of an early transition metal.", "at_300_k_microohm_cm": 208.0, "at_other_broadenings_microohm_cm": {"0.05 eV": 231.0, "0.2 eV": 184.0, "0.4 eV": 179.0}, "notes_on_the_results": {"cautions": ["The ten checked alloys that were calculated at over 200 µΩ cm came out at 0.5 to 1.4 of their measured values, and mostly too low."]}}, "density_of_states": {"method": "Our sums over the same levels, in r²SCAN without spin, by our plane-wave PAW DFT code, each broadened by exp(−x²/s²) with s = 0.15 eV, and counting both spins.", "known_error": "It wasn't checked against measurements. A measured Sommerfeld coefficient is larger than the bare one, by the electrons' coupling to vibrations and spins.", "at_the_fermi_level_per_ev_and_atom": 0.46}, "run_times": ["r²SCAN ground state and Kubo–Greenwood sums in our DFT code (100 atoms): 145 s on 16 vCPUs (AMD EPYC)."]}